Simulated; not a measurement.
{"material": "AlN with Sc on 33.3% of the cation sites, as a (0001) film at -2% biaxial strain", "series": ["AlN with n Sc on cation sites, in a cell of 48 formula units, as a film at -2% strain: the number n changes", "AlN with 16 Sc on cation sites, in a cell of 48 formula units, as a film: the strain changes", "AlN with 16 X on cation sites, in a cell of 48 formula units, as a film at -2% strain: the element X changes"], "method": "Plane-wave PAW DFT in our DFT code, with static nuclei, in a neutral periodic cell of 48 formula units, Al32Sc16N48. Structures were searched with the learned potential PET-MAD, which also proposed the steps, and relaxed on r²SCAN+rVV10's forces at the k-point (¼, ¼, ¼). Values in r²SCAN, PBEsol and LDA are each relaxed again in that functional, on its own lattice, and HSE06's are single points on the r²SCAN+rVV10 structures. Energies, gaps and charges are taken on four k-points that include Γ, after a search for lower electronic states, which also tries spin in the main method, and in the others if the gap is narrow. A gap is between the last filled and the first empty level there, a defect's included. The smooth cutoff is centred at 570 eV, or 510 eV in HSE06. The film is a bulk cell with no surfaces, whose plane is held at this strain from the same composition's stress-free wurtzite phase (positive is tensile). Its height is free. The cations are in one fixed quasi-random arrangement. Coordinations are Hoppe's effective ones, with their weighted bond lengths. The layered structure is the wurtzite's own cell, relaxed with each column's mean buckling held at zero, so it needn't be a minimum. Two cells' levels are lined up by the mean electrostatic potential at their N atoms. There is no vibrational, surface or interface energy.", "known_errors": ["The checks against measurements give mean differences, for r²SCAN+rVV10 unless another method is named. Our marks were set beforehand. A value's is in brackets, and changes between compositions or stresses have to be within 50% of their size, with 80% going the right way.", "The lattice constant a, against AlScN and GaScN films: 0.8% off on 13 values (mark 1%); the changes are 31% off; 9 of 9 go the right way. This met our marks.", "The ratio c/a, against AlScN, AlBN, GaScN and ZnMgO films: 0.9% off on 20 values (mark 1.5%); the changes are 33% off; 12 of 12 go the right way. This met our marks.", "The HSE06 gap, against AlScN, AlBN, AlYN and ZnMgO films: 12% off on 13 values (mark 10%); the changes are 39% off; 7 of 8 go the right way. This missed our marks.", "The dopant's share past which rock salt is lower than wurtzite, against where it first appears in films: 33% off on 4 values (mark 25%). This missed our marks. It's 49% against 35 to 40% in AlScN, 37% against 58% in ZnMgO, and 19% against 30% in AlCrN.", "Other dopants weren't checked, nor the effects of vacancies or strain.", "VASP's r²SCAN+rVV10 differs by 1% on 7 energies (of 339 meV per formula unit on average).", "In undoped crystals, on 33 energies (of 350 meV per formula unit on average), the differences from the RPA are 3% for r²SCAN+rVV10, 5% for r²SCAN, 9% for PBEsol, 6% for LDA and 4% for HSE06.", "A doped cell's stress-free phases are searched twice, the second time harder. So a lower form may remain.", "Another quasi-random arrangement of the dopants changed 36 energies between phases by 5% on average, and 27 meV per formula unit at most."], "energy_over_the_wurtzite_phase_meV_per_formula_unit": {"layered hexagonal (held flat)": {"r²SCAN+rVV10": 378.6, "r²SCAN": 389.3, "PBEsol": 330.1, "LDA": 325.5, "HSE06": 375.0, "methods_agree_on_the_sign": "yes"}}, "lowest_of_these": {"r²SCAN+rVV10": "wurtzite", "r²SCAN": "wurtzite", "PBEsol": "wurtzite", "LDA": "wurtzite", "HSE06": "wurtzite"}, "changes": {"from": "AlN with Sc on 33.3% of the cation sites, as a (0001) film at 0% biaxial strain", "the layered hexagonal (held flat) phase's energy over the wurtzite phase's, in meV per formula unit": {"r²SCAN+rVV10": 149.8, "r²SCAN": 148.4, "PBEsol": 144.7, "LDA": 148.8, "HSE06": 147.6, "methods_agree_on_the_sign": "yes"}, "the wurtzite phase's gap, in eV": {"r²SCAN+rVV10": 0.23, "r²SCAN": 0.21, "PBEsol": 0.29, "LDA": 0.31, "HSE06": 0.27, "methods_agree_on_the_sign": "yes"}, "the wurtzite phase's last filled and first empty levels, in eV": {"HSE06": [-0.19, 0.08]}}, "phases": {"wurtzite": {"search": "PET-MAD relaxed 17 starts, of which 17 kept this phase, and r²SCAN+rVV10 refined 1.", "r²SCAN+rVV10": {"a_A": 3.196, "c_A": 5.115, "c_over_a": 1.6, "mean_u": 0.3844, "least_and_most_buckling_of_a_column_A": [0.41, 0.69], "volume_per_cation_site_A3": 22.63, "by_element": {"Al": {"coordination": 4.0, "bond_A": 1.893, "bader_charge_e": 2.5}, "Sc": {"coordination": 4.0, "bond_A": 2.057, "bader_charge_e": 1.87}, "N": {"coordination": 3.8, "bond_A": 1.931, "bader_charge_e": -2.29}}, "mean_stress_in_the_plane_GPa": -6.4}, "r²SCAN": {"a_A": 3.198, "c_A": 5.128}, "PBEsol": {"a_A": 3.203, "c_A": 5.105}, "LDA": {"a_A": 3.181, "c_A": 5.054}, "gap_eV": {"r²SCAN+rVV10": 3.93, "r²SCAN": 3.96, "PBEsol": 3.48, "LDA": 3.45, "HSE06": 4.85}}, "layered hexagonal (held flat)": {"r²SCAN+rVV10": {"a_A": 3.196, "c_A": 4.584, "c_over_a": 1.434, "mean_u": 0.5, "least_and_most_buckling_of_a_column_A": [0.0, 0.0], "volume_per_cation_site_A3": 20.28, "by_element": {"Al": {"coordination": 3.2, "bond_A": 1.806, "bader_charge_e": 2.52}, "Sc": {"coordination": 4.1, "bond_A": 2.006, "bader_charge_e": 1.84}, "N": {"coordination": 3.2, "bond_A": 1.853, "bader_charge_e": -2.29}}, "mean_stress_in_the_plane_GPa": -39.8}, "r²SCAN": {"a_A": 3.198, "c_A": 4.61}, "PBEsol": {"a_A": 3.203, "c_A": 4.551}, "LDA": {"a_A": 3.181, "c_A": 4.492}, "gap_eV": {"r²SCAN+rVV10": 1.78, "r²SCAN": 1.83, "PBEsol": 1.32, "LDA": 1.24, "HSE06": 2.53}, "last_filled_and_first_empty_levels'_shifts_from_the_wurtzite_phase_eV": {"HSE06": [1.61, -0.71]}}}, "r²SCAN+rVV10_structure_of_the_wurtzite_phase": {"cell_A": [[9.589, 0.0, 0.0], [0.0, 11.072, 0.0], [0.0, 0.0, 10.229]], "fractional_positions": {"Al": "0.9987 0.0096 0.9993; 0.1657 0.2449 0.9998; 0.9976 0.1608 0.2495; 0.9938 0.0069 0.5028; 0.1547 0.2529 0.5016; 0.9950 0.1690 0.7510; 0.1621 0.4134 0.7519; 0.9938 0.6714 0.2592; 0.1582 0.9244 0.2563; 0.9916 0.4967 0.5096; 0.9943 0.6680 0.7449; 0.1596 0.9204 0.7496; 0.3324 0.1684 0.2598; 0.5063 0.4091 0.2560; 0.5097 0.2491 0.4964; 0.3368 0.4951 0.0059; 0.5025 0.7471 0.9970; 0.5092 0.9199 0.2580; 0.5122 0.7506 0.5053; 0.5057 0.9130 0.7445; 0.8324 0.2470 0.9966; 0.6708 0.1616 0.2580; 0.6743 0.9984 0.5025; 0.8330 0.2485 0.5044; 0.6735 0.1636 0.7449; 0.8317 0.4134 0.7487; 0.6612 0.4987 0.9968; 0.8373 0.9207 0.2575; 0.6753 0.5011 0.5057; 0.8308 0.7514 0.5054; 0.6727 0.6683 0.7485; 0.8383 0.9206 0.7455", "Sc": "0.1606 0.4110 0.2441; 0.9962 0.4960 0.9863; 0.1575 0.7550 0.0031; 0.1601 0.7535 0.4943; 0.3340 0.9970 0.0066; 0.5029 0.2527 0.0053; 0.3370 0.0002 0.4862; 0.3302 0.1640 0.7390; 0.5055 0.4160 0.7442; 0.3382 0.6713 0.2403; 0.3337 0.4954 0.4917; 0.3333 0.6695 0.7533; 0.6697 0.9995 0.9969; 0.8307 0.4124 0.2505; 0.8307 0.7545 0.9948; 0.6683 0.6684 0.2506", "N": "0.9975 0.0013 0.1881; 0.1649 0.2317 0.1864; 0.9944 0.1680 0.4379; 0.1465 0.4137 0.4450; 0.9993 0.0068 0.6884; 0.1486 0.2550 0.6866; 0.9991 0.1722 0.9386; 0.1800 0.4073 0.9428; 0.9951 0.5158 0.1870; 0.1532 0.7601 0.2108; 0.9826 0.6572 0.4453; 0.1487 0.9294 0.4376; 0.9976 0.4995 0.7007; 0.1528 0.7571 0.6991; 0.9961 0.6666 0.9258; 0.1548 0.9287 0.9351; 0.3361 0.0002 0.2206; 0.5032 0.2431 0.2107; 0.3302 0.1864 0.4477; 0.5209 0.4120 0.4429; 0.3334 0.9829 0.6914; 0.5147 0.2406 0.6809; 0.3273 0.1688 0.9413; 0.4978 0.4254 0.9436; 0.3456 0.4877 0.1957; 0.5068 0.7687 0.1791; 0.3487 0.6757 0.4452; 0.5213 0.9096 0.4414; 0.3200 0.4943 0.6918; 0.5154 0.7518 0.6885; 0.3374 0.6605 0.9633; 0.5008 0.9033 0.9282; 0.6711 0.0008 0.2031; 0.8332 0.2354 0.1841; 0.6725 0.1625 0.4440; 0.8326 0.4125 0.4549; 0.6707 0.9990 0.6906; 0.8337 0.2492 0.6901; 0.6751 0.1706 0.9287; 0.8155 0.4076 0.9362; 0.6557 0.4932 0.1818; 0.8430 0.7612 0.1982; 0.6712 0.6646 0.4529; 0.8370 0.9167 0.4460; 0.6823 0.5080 0.6889; 0.8338 0.7549 0.6934; 0.6570 0.6592 0.9358; 0.8475 0.9273 0.9288"}}, "run_times": ["one phase's search with PET-MAD, and its r²SCAN+rVV10 relaxations in our DFT code (96 atoms): 167 s on 4 vCPUs (AMD EPYC).", "one phase's search with PET-MAD, and its r²SCAN+rVV10 relaxations in our DFT code (96 atoms): 138 s on 8 vCPUs (AMD EPYC).", "one phase's r²SCAN+rVV10 relaxations in our DFT code as a clamped film, with starts and steps from PET-MAD (96 atoms): 154 s on 4 vCPUs (AMD EPYC).", "one route's r²SCAN+rVV10 relaxations and elastic bands in our DFT code, with starts and steps from PET-MAD (96 atoms): 601 s on 8 vCPUs (AMD EPYC).", "r²SCAN+rVV10 single points in our DFT code, with a search for lower electronic states and Bader charges (96 atoms): 211 s on 16 vCPUs (AMD EPYC).", "the phases, bands and saddle relaxed again in r²SCAN, in our DFT code, with steps from PET-MAD (96 atoms): 330 s on 8 vCPUs (AMD EPYC).", "r²SCAN single points in our DFT code, with a search for lower electronic states (96 atoms): 109 s on 16 vCPUs (AMD EPYC).", "the phases, bands and saddle relaxed again in PBEsol, in our DFT code, with steps from PET-MAD (96 atoms): 336 s on 8 vCPUs (AMD EPYC).", "PBEsol single points in our DFT code, with a search for lower electronic states (96 atoms): 28 s on 16 vCPUs (AMD EPYC).", "the phases, bands and saddle relaxed again in LDA, in our DFT code, with steps from PET-MAD (96 atoms): 321 s on 8 vCPUs (AMD EPYC).", "LDA single points in our DFT code, with a search for lower electronic states (96 atoms): 27 s on 16 vCPUs (AMD EPYC).", "HSE06 single points in our DFT code, with a search for lower electronic states (96 atoms): 24 s on one H200."]}